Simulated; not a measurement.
{"formula": "SrMgCu", "space_group": "C2/m", "property": "orbital make-up of the electronic states", "method": {"name": "r²SCAN, with Löwdin's projections of the states", "program": "our DFT code", "known_error": "In our tests on 61 crystals, our DFT code and VASP agreed within 0.05 eV on a centre and 1 point on a share nine times in ten, but another choice of orbitals often changes a share by 10 to 60% of itself, and typically moves a centre by 0.1 eV, or by 0.3 for an early metal's d and 0.7 for a metal's p."}, "notes": ["Our DFT code projects the states on free atoms' orbitals, made orthogonal by Löwdin's method, and our own script averages over energy, so counts and shares are approximate.", "A shell's centre is the mean energy of the middle 80% of its filled states, over all its element's atoms, and its marks are the means around their 10% and 90% points. Its count includes its share of the bonds, so a formally empty shell has one too.", "Energies are from the Fermi level, and states are counted down to −12 eV. A shell may have gaps between its marks, so its centre is a mean and needn't be a level. Weight in a distant band can pull a mark far out, and the centre too.", "Densities of states are of both spins, and are converged to about 5%, except beside narrow peaks and in dips. Those at the Fermi level are averaged over about 0.1 eV, so beside a steep edge they take in its tail.", "The empty d shell of Sr is projected on for the shares, and not for the counts.", "The d shell of Sr is wide enough to take in part of the neighbours' states, so its weight at the Fermi level can be too high."], "caution": "Some of these results are doubtful; see the notes after them.", "values": {"filled_shells": {"Cu 3d": {"electrons_per_atom": 9.9, "centre_eV": -3.06, "lower_mark_eV": -3.7, "upper_mark_eV": -2.4}}, "states_at_the_fermi_level_per_eV_per_atom": 0.66, "mean_states_per_eV_per_atom_in_ranges_from_the_fermi_level": {"−1.5 to 0 eV": 0.45, "−0.3 to 0 eV": 0.56, "0 to 0.3 eV": 0.65, "0 to 1.5 eV": 0.62}, "shares_at_the_fermi_level_percent": {"Sr 4d": 48, "Cu 3d": 4, "the rest": 48}, "states_at_the_fermi_level_per_eV_per_atom_of_its_element": {"Sr 4d": 0.94, "Cu 3d": 0.074}}, "structure": {"cell": {"a": 13.425, "b": 4.262, "c": 5.831, "beta": 102.73}, "sites": [["Sr", "4i", 0.1267, 0, 0.3131], ["Mg", "4i", 0.4032, 0, 0.2081], ["Cu", "4i", 0.2258, 0, 0.8895]], "relaxed_in": "r²SCAN", "starting_structure": "a calculated one from the Alexandria database"}, "ground_state": {"method": "r²SCAN", "program": "our DFT code", "energy_above_hull_meV_per_atom": 42, "magnetic_order": "none"}, "notes_on_the_results": {"notes": ["Within 1.5 eV of the Fermi level the density of states, per eV and atom and averaged over about 0.1 eV, is highest (0.70) at +0.55 eV. Within 1.5 eV of the Fermi level it is lowest (0.35) at −0.80 eV.", "The rest of the states lies in shells that aren't named, such as most elements' outer s, or in no orbital, as between the atoms. At the Fermi level it is so large that the named shells are a poor description. Most metals' empty p shells aren't projected on, so their neighbours' counts and shares take in part of that weight."]}, "run_times": {"this_property": ["Our DFT code, r²SCAN single point with density of states, 2 runs (6 atoms, 486 k-points, 3,072-point k-mesh for the density of states): 28 to 31 s each on 16 vCPUs (AMD EPYC).", "Of these, the runs added for the analysis of the shells (methods run: r²SCAN) used 8.3 vCPU-minutes.", "Of these, the runs added for the analysis of the Fermi level (methods run: r²SCAN) used 7.5 vCPU-minutes.", "A calculation may also rest on runs that weren't added for it."]}}